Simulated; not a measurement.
{"formula": "BeSiN2", "space_group": "Pna2_1", "property": "the elastic constants, and the bulk, shear and Young's moduli", "method": {"name": "small strains, starting from the crystal as relaxed in AM05", "program": "VASP 6.6.1", "run_in": "AM05", "as_run": ["VASP strained the relaxed crystal, in AM05."], "in_general": "The cell is strained slightly along each independent direction, its atoms are relaxed, and the elastic constants are read from the stresses, in the ground state's own method and magnetic order. The moduli are Hill's means for a dense polycrystal at 0 K. They say how a perfect crystal gives at first, and nothing of when it yields or breaks. Our DFT code, VASP or ABINIT gives the forces and stresses, and our own scripts fit the constants to them. Outside our DFT code they also relax the atoms, and they correct VASP's stress for its cutoff."}, "notes": ["VASP strained the relaxed crystal, in AM05."], "structure": {"cell": {"a": 4.975, "b": 5.745, "c": 4.675}, "sites": [["Be", "4a", 0.0832, 0.1253, 0], ["Si", "4a", 0.0854, 0.6251, -0.0006], ["N", "4a", 0.0838, 0.1272, 0.3784], ["N", "4a", 0.0797, 0.623, 0.3749]], "relaxed_in": "AM05", "starting_structure": "a measured one from the Crystallography Open Database"}, "values": {"bulk_modulus_in_GPa": 227, "shear_modulus_in_GPa": 173, "Young's_modulus_in_GPa": 414}, "notes_on_the_results": {"notes": ["Elastic constants in GPa (atoms relaxed under strains of about 1%, x along a and y in the plane of a and b): C₁₁ = 496, C₁₂ = 124, C₁₃ = 82.1, C₂₂ = 461, C₂₃ = 80.2, C₃₃ = 511, C₄₄ = 154, C₅₅ = 147, C₆₆ = 180.", "A polycrystal, by Hill's mean: bulk modulus 227 GPa, shear modulus 173 GPa, Young's modulus 414 GPa, Poisson's ratio 0.20."]}, "run_times": {"this_calculation": ["The learned potential PET-OMat, finite-difference Hessian to precondition DFT's relaxation, 6 runs (16 atoms): 14 to 16 s each on 4 vCPUs (AMD EPYC), summing to 88 s.", "VASP, AM05 relaxation in a fixed cell for the elastic constants, 6 runs (16 atoms, 150 k-points, 3 steps): 62 s to 2.3 min each on 32 vCPUs, summing to 9.2 min.", "Together these used 5.0 vCPU-hours."]}}